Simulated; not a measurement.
{"formula": "Li2FeO3", "space_group": "C2/m", "property": "effective masses", "method": {"name": "r²SCAN+U without spin–orbit coupling or phonons, as the bare bands' conductivity masses, averaged over each edge's carriers at 300 K", "program": "The DFT code and BoltzTraP2 26.3.1"}, "notes": ["A carrier's mass is the harmonic mean over directions.", "The distance to the next band is the least at one k-point, among the states within 0.1 eV of the edge.", "The moments are held in their order, which a real crystal may have lost at 300 K. Another order, even of nearly the same energy, can halve or double a heavy mass.", "These masses can depend strongly on the U, and with the same U two codes differed by a quarter in one of our tests. Real carriers in such a crystal may hop as small polarons, which are left out.", "The remaining notes are on the crystal's structure and ground state.", "In our tests on oxides, the gap in r²SCAN with a U missed measured ones by 0.5 eV on average, and was about as often too wide as too narrow.", "r²SCAN+U can choose the wrong magnetic order, or give one to a crystal that really has none."], "caution": "Some of these results are doubtful; see the notes after them.", "structure": {"cell": {"a": 5.202, "b": 8.362, "c": 5.172, "beta": 113.7}, "sites": [["Li", "2a", 0, 0, 0], ["Li", "2d", 0, 0.5, 0.5], ["Li", "4g", 0, 0.3351, 0], ["Fe", "4h", 0, 0.1708, 0.5], ["O", "4i", 0.2091, 0, 0.7317], ["O", "8j", 0.239, 0.3207, 0.7277]], "relaxed_in": "r²SCAN+U (U = 2.5 eV on Fe)", "starting_structure": "a calculated one from the Materials Project"}, "values": {"electron_mass_mₑ": 2.7, "electron_masses_by_direction_mₑ": {"along [101]": 1.6, "along b": 2.5, "along [10−1]": 15}, "electron_density_of_states_mass_mₑ": 6.5, "effective_density_of_conduction_states_at_300_K_per_cm3": 4.1e+20, "distance_to_the_next_conduction_band_of_its_spin_eV": 0.16, "hole_mass_mₑ": 4.2, "hole_masses_by_direction_mₑ": {"at 10° from [10−1]": 1.8, "along b": 11, "at 10° from [101]": 12}, "hole_density_of_states_mass_mₑ": 12, "effective_density_of_valence_states_at_300_K_per_cm3": 1.1e+21, "distance_to_the_next_valence_band_of_its_spin_eV": 0.04}, "ground_state": {"method": "r²SCAN+U", "program": "dft", "energy_above_hull_meV_per_atom": 1, "magnetic_order": "antiferromagnetic"}, "notes_on_the_results": {"notes": ["The gap of these bands, 1.11 eV, is well under HSE06's, 2.26, but HSE06 can overstate the gaps of such compounds, so either may be the nearer.", "The magnetic cell is twice as large as the crystal's primitive cell. That folds the bands, so the next band can be the same one, brought from another wavevector."], "on_the_method": {"known_error": "We have no test on magnets or on bands as narrow as its holes', whose masses depend strongly on the functional and the U, and whose real carriers often hop as small polarons."}}, "run_times": {"this_property": ["r²SCAN+U single point with band energies, 6 runs (24 atoms, 180 k-points, spin-polarised): from 10 s (bands at 1 k-point) to 81 s (bands at 320 k-points) on 16 vCPUs, summing to 3.8 min.", "BoltzTraP2, band interpolation and Boltzmann transport (24 atoms, 10 bands, 586 irreducible k-points): 9 s on 4 vCPUs (Intel Xeon).", "Together these used 61 vCPU-minutes."]}}